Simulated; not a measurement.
{"formula": "HfRhIrPt", "space_group": "Pmmm", "property": "optical response and colour of a metal", "method": {"name": "r²SCAN", "program": "dft", "known_error": "In our tests on 21 metals, its reflectance near 633 nm missed the measured one by 4 percentage points in the median, but by 19 to 28 in copper, TiN and AuAl₂, and in an earlier test by 38 in VN."}, "notes": ["The spectrum is that of independent particles, without local fields or spin–orbit coupling. The free electrons' damping isn't calculated, but taken as 0.1 eV. The transitions between bands are smeared by 0.1 eV, and their lifetimes, which would smooth peaks and dips, are left out.", "A reflectance is a flat surface's at normal incidence, and the colour is that of its mirror reflection in daylight. They and ε are means over polarisations. The film is free-standing and has that mean ε, and the sunlight is AM1.5G. The sphere is far smaller than the wavelength, and a value for a range is a mean over photon energy. The dip is the lowest clear local minimum from 390 to 750 nm, and its place is only rough.", "The lowest plasmon is taken as the first energy at which ε₁ rises through zero with an ε₂ under 2, or under 5 if that zero is sharp. The strongest peak of energy loss can lie far higher. Over 8 eV ε₁ often grazes zero, so the plasmon can be many eV wide, and another zero could have counted. Its energy hasn't been tested against measurement."], "values": {"unscreened_plasma_energy_of_free_electrons_eV": 5.47, "least_unscreened_plasma_energy_over_polarisations_eV": 5.24, "polarisation_of_plasmon_and_onset": "none, as they are those of the mean ε", "lowest_plasmon_eV": 13.67, "interband_onset_eV": null, "reflectance_percent": {"450 nm": 55, "550 nm": 43, "633 nm": 50, "650 nm": 51}, "permittivity_at_633_nm": {"ε1": 3.1, "ε2": 19}, "dip_in_reflectance": {"wavelength_nm": 530, "reflectance_percent": 42}, "interband_ε2": {"0.5 eV": 14, "0.75 eV": 29, "1 eV": 35, "1.25 eV": 30, "1.5 eV": 28, "2 eV": 18, "3 eV": 30, "5 eV": 13}, "colour_CIELAB": {"L*": 73, "a*": 8, "b*": -9, "C*": 12}, "sunlight_absorbed_by_an_opaque_piece_percent": 43, "daylight_through_a_10_nm_film_percent": 27, "width_of_hyperbolic_range_eV": 0.0, "absorption_of_a_small_sphere_in_water_um2_per_um3": {"400 to 700 nm": 8.6, "700 to 1350 nm": 4.7}, "mean_interband_ε2_from_800_to_2500_nm": 28}, "structure": {"cell": {"a": 3.892, "b": 3.97, "c": 3.987}, "sites": [["Hf", "1a", 0, 0, 0], ["Rh", "1d", 0.5, 0, 0.5], ["Ir", "1f", 0.5, 0.5, 0], ["Pt", "1g", 0, 0.5, 0.5]], "relaxed_in": "r²SCAN", "starting_structure": "a calculated one from the Alexandria database"}, "ground_state": {"method": "r²SCAN", "program": "dft", "energy_above_hull_meV_per_atom": 10, "magnetic_order": "none"}, "notes_on_the_results": {"notes": ["The free electrons' plasma energy is 5.47 eV (5.2 along a, 5.4 along b and 5.7 along c). The mean ε₁ first rises through zero at 0.90 eV, but with an ε₂ of 38 that is too damped to count as a plasmon. The lowest zero that is sharp, or has little loss, is the plasmon at 13.67 eV.", "Up to 8 eV, the mean ε₂ of the transitions between bands has local peaks of 35 at 1.0 eV and 30 at 3.0 eV. It is already over 1 at 0.3 eV, the lowest energy that is looked at, so no onset is given. A clear window, in which it stays under 1 just above the plasmon, is looked for only where the plasmon lies under 5 eV.", "At 633 nm, depending on the polarisation, it reflects 54% along a, 49% along b and 47% along c, a contrast of 7 points.", "Between 0.5 and 5 eV, a small sphere of it in water absorbs with its most prominent peak at 2.09 eV, where its cross-section for each volume is 11 μm² per μm³ and ε is 3.1 + 15i for the polarisation that absorbs most. By 5 eV that cross-section has risen further, to 37. The sphere's plasmon needs ε₁ near −3.5 and a small ε₂.", "From 0.76 eV to 1.80 eV, ε₁ is negative for one polarisation and positive for another, and that is the widest of several such stretches. But to count as hyperbolic it has to be larger in size than ε₂ in both, and no such range is 0.05 eV wide. Within that stretch it comes nearest at 1.24 eV, where ε is 12 + 28i along a, −4.5 + 33i along b and −7.0 + 34i along c."]}, "run_times": {"this_property": ["r²SCAN single point with independent-particle optics (4 atoms, 972 k-points, 486-point k-mesh for the optics, 80 bands, k·p interpolation between the k-points): 1.9 min on 4 vCPUs (AMD EPYC)."]}}